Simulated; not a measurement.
{"material": "amorphous Al₅₄La₃₁Si₁₅ oxide", "nominal_atomic_percent": {"Al": 20.97, "La": 12.04, "O": 61.17, "Si": 5.83}, "how_its_cells_were_made": "The learned potential PET-MAD-S 1.6 cooled 6 melts of about 101 atoms (starting temperature 3400 to 3900 K) at 75 to 86 K/ps, with its pressure corrected to DFT's, to 45% of their starting temperature, and then to 300 K in a few ps. VASP, in r²SCAN+rVV10 without spin, then relaxed each glass's atoms and volume at 0 K. Springs kept the hot anions from pairing. So fast a quench leaves more disorder than a real glass has, and the composition may really crystallise or unmix.", "cell": "Number 1 of 6. One cell's values scatter about the glass's.", "atoms_in_the_cell": {"Al": 20, "La": 12, "O": 60, "Si": 6}, "structure": {"method": "A learned potential's quench, last relaxed in r²SCAN+rVV10 by our DFT code.", "cubic_cell_side_angstrom": 10.894, "positions_angstrom": {"Al": [[4.3, 6.13, 5.98], [2.46, 8.0, 4.08], [1.31, 2.63, 5.26], [4.58, 6.35, 10.68], [7.38, 5.32, 6.78], [2.05, 5.27, 8.79], [5.5, 4.21, 4.48], [5.08, 10.88, 6.8], [7.81, 0.41, 10.45], [7.32, 2.16, 8.14], [2.01, 0.44, 0.59], [8.86, 7.47, 1.46], [4.73, 0.08, 9.72], [1.64, 0.09, 6.41], [3.65, 5.89, 2.59], [1.41, 2.27, 8.66], [9.88, 3.27, 7.03], [9.86, 5.88, 8.68], [6.95, 5.05, 9.29], [0.92, 10.53, 3.55]], "La": [[9.53, 4.85, 3.49], [5.49, 8.94, 1.31], [8.55, 0.38, 5.42], [1.0, 6.93, 0.61], [4.46, 2.96, 0.2], [0.04, 10.04, 9.15], [3.86, 0.99, 3.78], [9.79, 3.56, 0.02], [4.27, 3.16, 7.26], [10.66, 8.2, 6.26], [7.29, 8.45, 9.09], [3.24, 8.13, 8.43]], "O": [[8.6, 10.35, 9.2], [6.91, 6.38, 8.12], [10.61, 10.59, 6.56], [3.07, 4.46, 1.77], [3.63, 5.65, 7.59], [2.13, 2.83, 3.64], [9.76, 5.97, 1.31], [0.21, 6.03, 4.91], [8.63, 2.08, 7.01], [1.04, 6.07, 7.41], [0.39, 5.41, 9.7], [4.83, 9.95, 8.26], [10.06, 8.76, 1.15], [4.66, 2.77, 4.92], [3.53, 0.32, 6.07], [8.47, 8.77, 5.47], [5.72, 2.27, 2.03], [3.7, 10.71, 0.22], [1.66, 0.87, 9.65], [8.44, 3.09, 1.85], [0.42, 3.93, 1.93], [8.77, 7.32, 3.22], [2.15, 10.71, 2.33], [2.33, 2.18, 1.09], [10.51, 3.13, 5.37], [8.45, 0.05, 1.12], [6.42, 8.07, 3.91], [6.25, 10.5, 10.51], [4.67, 1.75, 9.23], [7.44, 7.94, 0.58], [5.73, 4.97, 6.07], [7.76, 2.05, 9.85], [5.88, 10.14, 5.39], [7.92, 6.19, 5.31], [4.98, 7.77, 6.16], [2.11, 4.19, 5.83], [10.14, 10.63, 3.11], [0.15, 0.21, 0.61], [2.29, 6.99, 2.69], [8.6, 5.2, 9.82], [1.69, 1.85, 6.97], [4.39, 5.56, 4.13], [1.14, 9.03, 4.42], [7.0, 3.98, 3.66], [6.75, 3.83, 8.03], [4.01, 8.92, 3.92], [9.68, 7.64, 8.45], [2.53, 3.58, 9.0], [5.59, 4.95, 10.35], [1.76, 9.45, 7.32], [1.55, 8.56, 10.03], [4.71, 6.69, 1.49], [9.18, 4.92, 7.24], [10.68, 2.94, 8.59], [5.05, 7.92, 10.08], [2.6, 6.85, 5.47], [2.93, 6.14, 10.11], [7.49, 1.36, 3.73], [6.2, 1.25, 7.15], [1.38, 0.81, 4.76]], "Si": [[1.89, 3.35, 2.14], [5.29, 8.72, 4.9], [9.89, 10.38, 1.52], [7.18, 2.58, 2.75], [7.89, 7.6, 4.53], [1.45, 5.66, 5.86]]}}, "density": {"method": "The volume that VASP's r²SCAN+rVV10 gave after the learned potential's quench.", "known_error": "It was 4% from the measured density (root mean square) in 45 oxide glasses and dense films.", "g_per_cm3": 4.28}, "thermal_conductivity": {"method": "Calculated by the harmonic theory of Allen and Feldman, in r²SCAN+rVV10 without spin, by our plane-wave PAW DFT code. That relaxed the cell's atoms again at its volume, to 0.003 eV/Å, and found its force constants by perturbation theory, at 500 eV and Γ. They were interpolated to 4×4×4 wavevectors, with the long-ranged forces of the Born charges. A mode's diffusivity sums its couplings to the others by the heat flux, and we gave that sum's delta function a Gaussian's standard deviation of 1.3 meV, which is four spacings of the lower half of the modes. The modes have Bose–Einstein statistics, and the structure is frozen at every temperature. Anharmonicity, the long free paths of sound waves, any electrons' heat and a film's interfaces are left out.", "known_error": "It usually reads low, and it failed its check on films. For about 55 bulk oxide glasses at room temperature, it gave a median 0.8 of the measured value, and 0.65 to 1.1 for eight in ten. About a quarter of those were measured as diffusivities, which we multiplied by our own heat capacities. For 19 oxide and nitride films the median was 0.8 too, but that range was 0.5 to 1.6, and it predicted the changes between one laboratory's films no better than assuming none. In–Zn and In–Ga–Zn oxides read 0.45 to 0.75, and no oxide of Hf or Zr could be checked. Other temperatures are nearly unchecked, and the cold values can be much lower still, as Si₃N₄'s was at 100 K.", "at_300_k_w_per_m_k": 0.852, "along_x_y_and_z_at_300_k_w_per_m_k": [0.874, 0.818, 0.864], "by_temperature_w_per_m_k": {"100 K": 0.404, "150 K": 0.576, "200 K": 0.7, "250 K": 0.788, "300 K": 0.852, "400 K": 0.933, "500 K": 0.98, "600 K": 1.01}}, "dielectric_response": {"method": "Perturbation theory in r²SCAN+rVV10 by our DFT code, on a shifted 2×2×2 mesh, with the ions' part from the harmonic modes at Γ. One soft mode can dominate that part in a cell.", "known_error": "These weren't themselves checked against measurements. In 356 oxide cells both constants were a median 2% above those of a method in VASP, whose static constant erred by about 25% against measured oxides. That one was 1.6 to 1.8 times too high for five of nine films with much La or Zr, and only 0.4 to 0.6 of the four highest measured constants, those of Nb₂O₅, SrTa₂O₆, LaLuO₃ and a bismuth borate.", "electronic_dielectric_constant": 3.2, "static_dielectric_constant": 13.6, "mean_born_charges_e": {"Al": 2.71, "La": 3.96, "O": -2.02, "Si": 3.22}}, "run_times": ["r²SCAN+rVV10 relaxation, perturbation theory with a field and Allen–Feldman sums in our DFT code (98 atoms): 455 s on 16 vCPUs (AMD EPYC)."]}